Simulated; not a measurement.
{"series": "Cu(hfac)* + H* → Cu* + Hhfac* (Hhfac is hexafluoroacetylacetone (enol), C5H2O2F6) (hfac is hexafluoroacetylacetonate, C5HO2F6), on the clean faces of conductors", "what_changes": "the face", "about": "These values are gathered from the members' own records, and the series may have further members that aren't given here. A pair of members is compared in the methods that have both. The methods disagree on it if two put it in opposite orders, each by more than any stated margin, and it's otherwise too close to tell if one is within that margin. Signs are counted likewise. A percentage is null where the mean size is within the margin. Agreement between methods doesn't show that they're right.", "quantities": [{"quantity": "the reaction's energy, in eV", "methods_and_checks": ["Plane-wave PAW DFT. rev-vdW-DF2 made the structures and vibrations, from starts that learned potentials proposed, and r²SCAN+rVV10, optB88-vdW and RPBE are single points on those structures. optB88-vdW is close kin to rev-vdW-DF2, so their agreement shows little, and RPBE has no dispersion, so it binds large fragments too weakly. A star marks what is adsorbed. Each fragment is alone in its cell on a clean face, where a film that grows is crowded and rough. Energies are electronic, with no zero-point energy unless they say so. Against 9 binding energies of H, O and small molecules on Ru, Rh and Ir, derived from measurements, the mean absolute error was 0.33 eV (29% of the mean size) in rev-vdW-DF2, 0.49 (43%) in r²SCAN+rVV10, 0.33 (29%) in optB88-vdW and 0.29 (25%) in RPBE. In rev-vdW-DF2, all of them were too strong. RPBE's error is mostly that of NH₃ and two alkanes, which it binds too weakly or not at all. In rev-vdW-DF2, 7 differences between them of over 0.2 eV (0.61 on average) were 25% off, and 100% had the right sign. So rev-vdW-DF2 missed our pass mark (0.2 eV and 25%, with differences under 50% off and 85% right in sign). Trends between faces are barely tested. No measured case had a halogen, a precursor or a large ligand, or was on Mo or a compound. In all 26 whole reactions that were checked against tabulated enthalpies (of metal halides, carbonyls and RuO₄), all four methods put the way from the gaseous precursor to the film too far uphill, by a mean 1.6 to 1.9 eV a molecule (47% to 57% of the mean size). Their spread doesn't show this error, and how it's shared among the steps is unknown."], "members": [{"member": "Cu(111)", "rev-vdW-DF2": 0.73, "r²SCAN+rVV10": 1.1, "optB88-vdW": 0.69, "RPBE": 0.69}, {"member": "η₂-CuAl(001)", "rev-vdW-DF2": 0.43, "r²SCAN+rVV10": 0.61, "optB88-vdW": 0.52, "RPBE": 0.31}, {"member": "θ-CuAl₂(001)", "note": "Cu* moves distant atoms of the slab by up to 0.63 Å, so its energy may include a change of the face itself.", "rev-vdW-DF2": 0.34, "r²SCAN+rVV10": 0.27, "optB88-vdW": 0.36, "RPBE": 0.39}, {"member": "θ-CuAl₂(101)", "rev-vdW-DF2": 0.51, "r²SCAN+rVV10": 0.58, "optB88-vdW": 0.54, "RPBE": 0.32}]}, {"quantity": "the barrier, as the rise from the reactants to the highest of them, the top and the products, in eV"}]}